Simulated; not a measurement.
{"title": "On amorphous ZrF₄, one Zr atom takes 3 H in exchange for the surface's halide", "sort": "ligand exchange", "process": "A model of a step in thermal atomic layer etching. Materials and reagents are varied systematically, so this pair needn't be a known or workable etch.", "surface": "amorphous ZrF₄. The reacting atom is one of the top Zr atoms, chosen for its low coordination. It starts with 6 F as neighbours, of which 1 F is terminal.", "notation": "Each energy is that of its equation's right side less the left, so it's negative where energy is released. What isn't in square brackets is a gas.", "series": [{"series": "On fluorides and fluorinated surfaces, a metal atom takes 3 H in exchange for the surface's halide", "what_changes": "the surface", "here": "amorphous ZrF₄"}, {"series": "On surfaces of ZrF₄, a metal atom takes 3 H in exchange for the surface's halide", "what_changes": "the face or the site", "here": "amorphous ZrF₄"}, {"series": "On amorphous ZrF₄, one Zr atom takes 3 of an anionic ligand in exchange for the surface's halide", "what_changes": "the ligand", "here": "H"}, {"series": "On amorphous ZrF₄, one Zr atom takes one H after another", "what_changes": "their number", "here": 3}], "method": {"slab": "The slab is the lowest of 16 melts that were quenched within about 25 ps by the learned potential PET-MAD with D3(BJ). Both its sides were relaxed in r²SCAN+rVV10 before its lowest atoms were held. For this record DFT relaxed all but the 29 held atoms of the slab's 105 (Zr₂₁F₈₄), in a periodic cell of 11.80 by 11.80 Å at 90° (1.39 nm²) that is 32.5 Å high.", "dft": "Plane-wave PAW DFT in our DFT code, with a cutoff of 570 eV (around which the plane waves fade out), the Γ point alone, Gaussian smearing of 0.02 eV and a dipole correction. Each gas is one molecule in a box, at the same cutoff. Structures were converged on r²SCAN+rVV10's own forces, to 0.03 eV/Å unless a doubt says otherwise, by our optimiser, in which a learned potential only chooses the next point. Each energy is then a single point with a search for lower electronic states, magnetic ones included. The values in HSE06-D3(BJ), rev-vdW-DF2, RPBE and ωB97M-V are such single points on r²SCAN+rVV10's structures, and not those methods' own minima or saddles. RPBE has no dispersion term, so can put a state that dispersion binds, as it does a large adsorbed molecule, far too high.", "search": "Each changed surface was searched with the potential PET-MAD-S 1.6, learned from r²SCAN without spin, with D3(BJ) added, in 480 relaxations from random starts, short hot dynamics, ligands placed anew and hops of anions. Only forms in which every ligand is whole and bonded to the reacting atom, and no other metal atom has moved by over 1.6 Å, were counted. Those counts include a deeper search, from new starts and with more moves of anions, for the surface with 2 H on its Zr atom and 2 F fewer, the surface with 3 H on its Zr atom and 3 F fewer and the surface without its Zr atom and 4 F. More starts were then made from these states' forms and their relatives' (with other ligands, or more or fewer, on this slab or a like one), and most were first relaxed and ranked with a second learned potential. Such a start led DFT to the given form of [the surface with 2 H on its Zr atom and 2 F fewer]. This record's counts and times leave out that ranking, and the starts that weren't kept. Molecules' shapes and spins were searched with the learned potential OrbMol-v2. DFT relaxed the lowest one or few of each, and its own lowest is given. A lower form may exist."}, "known_errors": ["This sort missed our check against the temperatures at which chlorosilanes and TiCl₄ begin to etch fluoride powders, which tests only an order. Over 17 cases, the energy of an atom's whole removal from one flat face in r²SCAN+rVV10 put 28 of 38 like pairs (74%) in the measured order, where the mark was 75% and chance gives 50%. Those cases rest on seven slabs, and no other ligand or sort of surface was tested.", "Those repeats were made without any deeper search. On halides, slabs with 1.5 to 2.1 times the atoms changed 12 cases' energies by 0.076 eV on average (2.1% of their mean size), and by at most 0.22. VASP, on the same structures and where it found the same total moments, changed 26 cases' energies by 0.035 eV on average (1.3% of their mean size), and by at most 0.18. A finer k-mesh changed 24 cases' energies by 0.007 eV on average (0.2% of their mean size), and by at most 0.08.", "With two or more ligands on the atom, one search alone can miss a far lower form. ", "Molecules and crystals passed our check of the changes between like cases, against measured or tabulated enthalpies, which include the vibrations that these energies lack. r²SCAN+rVV10's mean errors, with their shares of the enthalpies' mean size, were 0.17 eV (5%) for 19 sublimations of halides, 0.10 eV (9%) for 13 gaseous dimers and adducts, 0.31 eV (33%) for 9 gas reactions that each exchange two to four F for Cl (half of it from InF₃ alone) and 0.33 eV (35%) for 4 reactions that form gaseous acetylacetonates. In the first two groups its values mostly lie above the enthalpies. On r²SCAN+rVV10's structures the four shares were 4, 8, 50 and 52% in HSE06-D3(BJ); 11, 10, 39 and 46% in rev-vdW-DF2; 43, 42, 41 and 53% in RPBE; 4, 5, 35 and 24% in ωB97M-V.", "Energies are electronic ones, extrapolated to no smearing, with no zero-point, thermal or entropy terms and no spin–orbit coupling. They hold for this slab and coverage, and the slab's size wasn't varied for this case.", "These are differences between minima. No barrier was calculated, nor any decomposition of the ligands, and each gas is the one written molecule, though some would condense or form larger ones."], "doubts": ["An amorphous surface has many unlike sites, and this is one site of one small model."], "values": [{"quantity": "energy to take up the last ligand from its acid", "definition": "[the surface with 2 H on its Zr atom and 2 F fewer] + H₂ → [the surface with 3 H on its Zr atom and 3 F fewer] + HF", "eV": {"r²SCAN+rVV10": 2.06, "HSE06-D3(BJ)": 1.76, "rev-vdW-DF2": 1.91, "RPBE": 1.63, "ωB97M-V": 1.99}, "agreement": "The 4 methods with dispersion agree on the sign, and span 0.30 eV, or 15% of r²SCAN+rVV10's value. RPBE, without dispersion, has the same sign as r²SCAN+rVV10."}, {"quantity": "energy for the atom to leave with its ligands", "definition": "[the surface with 3 H on its Zr atom and 3 F fewer] → [the surface without its Zr atom and 4 F] + ZrH₃F", "eV": {"r²SCAN+rVV10": 3.93, "HSE06-D3(BJ)": 3.93, "rev-vdW-DF2": 3.54, "ωB97M-V": 3.73}}, {"quantity": "energy for the atom to leave as its plain halide", "definition": "[the starting surface] → [the surface without its Zr atom and 4 F] + ZrF₄", "eV": {"r²SCAN+rVV10": 2.97, "HSE06-D3(BJ)": 2.73, "rev-vdW-DF2": 2.39, "ωB97M-V": 2.97}}, {"quantity": "energy of the whole removal from this site", "definition": "[the starting surface] + 3 H₂ → [the surface without its Zr atom and 4 F] + ZrH₃F + 3 HF", "eV": {"r²SCAN+rVV10": 10.08, "HSE06-D3(BJ)": 9.28, "rev-vdW-DF2": 9.39, "RPBE": 8.02, "ωB97M-V": 9.69}, "agreement": "The 4 methods with dispersion agree on the sign, and span 0.80 eV, or 8% of r²SCAN+rVV10's value. RPBE, without dispersion, has the same sign as r²SCAN+rVV10."}, {"quantity": "energy to take up the last ligand from another reagent", "definition": "[the surface with 2 H on its Zr atom and 2 F fewer] + SiH₄ → [the surface with 3 H on its Zr atom and 3 F fewer] + SiH₃F", "eV": {"r²SCAN+rVV10": 0.9, "HSE06-D3(BJ)": 0.76, "rev-vdW-DF2": 0.81, "RPBE": 0.65, "ωB97M-V": 0.88}, "agreement": "The 4 methods with dispersion agree on the sign, and span 0.14 eV, or 16% of r²SCAN+rVV10's value. RPBE, without dispersion, has the same sign as r²SCAN+rVV10."}, {"quantity": "energy of the whole removal from this site by that reagent", "definition": "[the starting surface] + 3 SiH₄ → [the surface without its Zr atom and 4 F] + ZrH₃F + 3 SiH₃F", "eV": {"r²SCAN+rVV10": 6.61, "HSE06-D3(BJ)": 6.28, "rev-vdW-DF2": 6.09, "ωB97M-V": 6.38}}], "notes": ["In the search for the surface with 2 H on its Zr atom and 2 F fewer, the learned potential met a form 3.69 eV below the given one, in which a ligand broke up or bonded to another atom than a metal's, and which DFT didn't calculate. That potential is unreliable where electrons pass to such a metal: it put a hydride on ZrF₄ 2.2 eV lower with its H moved to an F, which in r²SCAN+rVV10 is 2.7 eV higher.", "With 2 H, a form with a ligand on a neighbouring atom may lie lower.", "With 2 H, 2 H lie under the surface, and no way there was calculated. So that state's energy isn't that of binding on top.", "In the search for the surface with 3 H on its Zr atom and 3 F fewer, the learned potential met a form 3.21 eV below its own lowest, in which a ligand broke up or bonded to another atom than a metal's, and which DFT didn't calculate. That potential is unreliable where electrons pass to such a metal: it put a hydride on ZrF₄ 2.2 eV lower with its H moved to an F, which in r²SCAN+rVV10 is 2.7 eV higher.", "With 3 H, a form with a ligand on a neighbouring atom may lie lower.", "With 3 H, 1 H lies under the surface, and no way there was calculated. So that state's energy isn't that of binding on top."], "states": {"about": "All of these are r²SCAN+rVV10's, unless a key names another method. An atom's number is its place in the cell, and a bonded neighbour is any atom within about 1.3 times the sum of the covalent radii. A slab's gap and edges are those of the whole thin slab at its k-points, surface states and underside included, so they aren't the material's own. Where a molecule has no bound empty level, its LUMO is a state of its box. The dipole is the whole cell's, and is positive where its positive end is on top. Numbers differ from state to state. Positions are those of the reacting atom, its ligands and their bonded neighbours, or of the atoms around a vacancy, with the vacuum along +z.", "each": [{"state": "the starting surface", "formula": "Zr₂₁F₈₄", "bonded_neighbours_Å": {"Zr91": "F26 1.87, F61 2.02, F31 2.03, F56 2.04, F35 2.05, F71 2.12"}, "bonds_that_tie_it_to_the_surface_Å": {"Zr91": [2.02, 2.03, 2.04, 2.05, 2.12]}, "bader_charges_e": {"Zr91": 2.89}, "gap_eV": {"r²SCAN+rVV10": 5.57, "HSE06-D3(BJ)": 7.06}, "band_edges_from_the_vacuum_eV": {"r²SCAN+rVV10": {"highest_filled": -10.66, "lowest_empty": -5.09}, "HSE06-D3(BJ)": {"highest_filled": -11.84, "lowest_empty": -4.78}}, "dipole_e_Å": -0.31, "positions_Å": "F26 0.28 5.49 17.56; F31 -1.58 5.10 15.17; F35 2.39 5.20 15.39; F56 0.40 7.38 15.39; F61 0.55 3.36 15.47; F71 0.56 5.50 13.59; Zr91 0.37 5.36 15.69"}, {"state": "the surface with 2 H on its Zr atom and 2 F fewer", "formula": "Zr₂₁H₂F₈₂", "other_starts_relaxed_by_dft_lie_higher_by_eV": [0.09, 0.18, 0.19, 0.31, 0.31], "bonded_neighbours_Å": {"Zr89": "F25 1.89, F30 2.03, F34 2.05, F60 2.10, F55 2.18, H104 1.96, H105 2.06"}, "bonds_that_tie_it_to_the_surface_Å": {"Zr89": [2.03, 2.05, 2.1, 2.18]}, "ligands'_bonds_to_metal_atoms_Å": ["H: H104–Zr88 1.86, H104–Zr89 1.96", "H: H105–Zr89 2.06, H105–Zr103 2.03"], "rise_from_its_starting_place_Å": -0.38, "bader_charges_e": {"Zr89": 2.73, "H104": -0.52, "H105": -0.54, "sum over the ligands": -1.06}, "gap_eV": {"r²SCAN+rVV10": 3.84, "HSE06-D3(BJ)": 4.88}, "dipole_e_Å": -0.28}, {"state": "the surface with 3 H on its Zr atom and 3 F fewer", "formula": "Zr₂₁H₃F₈₁", "other_starts_relaxed_by_dft_lie_higher_by_eV": [0.19, 0.19, 0.21], "bonded_neighbours_Å": {"Zr88": "F20 1.90, F30 2.03, F34 2.05, F55 2.21, H103 1.95, H105 1.99, H104 2.02"}, "bonds_that_tie_it_to_the_surface_Å": {"Zr88": [2.03, 2.05, 2.21]}, "ligands'_bonds_to_metal_atoms_Å": ["H: H103–Zr87 1.86, H103–Zr88 1.95", "H: H104–Zr88 2.02, H104–Zr102 2.02", "H: H105–Zr88 1.99, H105–Zr102 2.00"], "rise_from_its_starting_place_Å": -0.4, "bader_charges_e": {"Zr88": 2.64, "H103": -0.52, "H104": -0.54, "H105": -0.53, "sum over the ligands": -1.59}, "gap_eV": {"r²SCAN+rVV10": 3.53, "HSE06-D3(BJ)": 4.5}, "band_edges_from_the_vacuum_eV": {"r²SCAN+rVV10": {"highest_filled": -8.68, "lowest_empty": -5.15}, "HSE06-D3(BJ)": {"highest_filled": -9.34, "lowest_empty": -4.84}}, "dipole_e_Å": -0.28, "positions_Å": "F20 0.65 5.39 17.15; F30 -1.56 4.88 15.13; F34 2.41 5.19 14.68; F55 0.42 7.28 15.19; Zr87 -0.18 6.08 11.73; Zr88 0.45 5.07 15.29; Zr102 1.52 2.00 14.36; H103 0.39 5.77 13.46; H104 0.52 3.68 13.84; H105 0.89 3.21 15.83"}, {"state": "H₂", "formula": "H₂", "bonded_neighbours_Å": {"H1": "H2 0.74"}, "bader_charges_e": {"H1": 0.0, "H2": 0.0}}, {"state": "HF", "formula": "HF", "bonded_neighbours_Å": {"H1": "F2 0.92"}, "bader_charges_e": {"H1": 0.72, "F2": -0.72}}, {"state": "the surface without its Zr atom and 4 F", "formula": "Zr₂₀F₈₀", "other_starts_relaxed_by_dft_lie_higher_by_eV": [0.04, 0.15, 0.18, 0.2], "bonded_neighbours_Å": {"F26": "Zr81 1.88", "F67": "Zr86 2.07, Zr82 2.27", "Zr81": "F26 1.88, F5 2.03, F22 2.06, F23 2.13, F55 2.13, F24 2.14, F15 2.39", "Zr82": "8 F at 1.87 to 2.27", "Zr86": "8 F at 2.04 to 2.71", "F34": "Zr90 1.88", "Zr100": "F20 1.88, F30 1.91, F47 2.07, F39 2.08, F45 2.10, F68 2.21", "Zr91": "F40 1.86, F33 2.06, F15 2.08, F19 2.12, F18 2.14, F1 2.26, F58 2.27"}, "gap_eV": {"r²SCAN+rVV10": 5.75, "HSE06-D3(BJ)": 7.24}, "dipole_e_Å": -0.05, "positions_Å": "F26 10.08 4.78 15.34; F34 16.35 15.96 15.55; F67 12.20 6.80 13.77; Zr81 9.21 3.91 13.92; Zr82 11.97 9.03 14.14; Zr86 11.76 6.28 11.81; Zr91 7.92 8.02 14.15; Zr100 13.15 12.91 14.83"}, {"state": "ZrH₃F", "formula": "ZrH₃F", "bonded_neighbours_Å": {"Zr1": "H3 1.85, H2 1.85, H4 1.85, F5 1.87"}, "bader_charges_e": {"Zr1": 2.3, "H2": -0.55, "H3": -0.55, "H4": -0.55, "F5": -0.67}, "homo_lumo_gap_eV": {"r²SCAN+rVV10": 4.48, "HSE06-D3(BJ)": 5.48}, "positions_Å": "Zr1 8.16 8.22 8.27; H2 6.67 7.90 9.31; H3 9.08 6.65 7.92; H4 7.71 9.09 6.70; F5 9.30 9.34 9.24"}, {"state": "ZrF₄", "formula": "ZrF₄", "bonded_neighbours_Å": {"Zr1": "F5 1.90, F3 1.90, F2 1.90, F4 1.90"}, "bader_charges_e": {"Zr1": 2.75, "F5": -0.69}}, {"state": "SiH₄", "formula": "SiH₄", "bonded_neighbours_Å": {"Si1": "H2 1.48, H4 1.48, H3 1.48, H5 1.48"}, "bader_charges_e": {"Si1": 2.77, "H5": -0.69}}, {"state": "SiH₃F", "formula": "SiH₃F", "bonded_neighbours_Å": {"Si1": "H3 1.48, H2 1.48, H4 1.48, F5 1.60"}, "bader_charges_e": {"Si1": 2.96, "H4": -0.7, "F5": -0.87}}]}, "run_times": ["r²SCAN+rVV10 relaxation in our DFT code, with the learned potential PET-MAD choosing the steps, 21 runs (100 to 105 atoms): 57 to 453 s each on 16 vCPUs (AMD EPYC, AMD EPYC 9755, Intel Xeon).", "r²SCAN+rVV10 single point in our DFT code, with a search for lower electronic states, 21 runs (100 to 105 atoms): 83 to 688 s each on 16 vCPUs (AMD EPYC, AMD EPYC 9755, Intel Xeon, Intel Xeon 6975P-C).", "search for low forms with the learned potential PET-MAD and D3(BJ), 10 runs (100 to 105 atoms): 1,419 to 4,433 s each on 16 vCPUs (AMD EPYC, Intel Xeon).", "rev-vdW-DF2 single point in our DFT code, with a search for lower electronic states, 5 runs (100 to 105 atoms): 69 to 153 s each on 16 vCPUs (AMD EPYC, AMD EPYC 9755, Intel Xeon).", "RPBE single point in our DFT code, with a search for lower electronic states, 5 runs (100 to 105 atoms): 38 to 93 s each on 16 vCPUs (AMD EPYC, AMD EPYC 9755, Intel Xeon).", "HSE06-D3(BJ) single point in our DFT code, with a search for lower electronic states, 5 runs (100 to 105 atoms): 17 to 20 s each on one H100.", "ωB97M-V single point in our DFT code, with a search for lower electronic states, 5 runs (100 to 105 atoms): 43 to 83 s each on one H100.", "search for a molecule's low forms with the learned potential OrbMol-v2, 6 runs (2 to 5 atoms): 13 to 22 s each on 8 vCPUs (AMD EPYC, Intel Xeon).", "r²SCAN+rVV10 relaxation of a molecule in our DFT code, with the learned potential OrbMol-v2 choosing the steps, 6 runs (2 to 5 atoms): 10 to 53 s each on 16 vCPUs (AMD EPYC, Intel Xeon).", "r²SCAN+rVV10 single point of a molecule in our DFT code, with a search for lower electronic states, 6 runs (2 to 5 atoms): 32 to 92 s each on 8 vCPUs (AMD EPYC, AMD EPYC 9755).", "rev-vdW-DF2 single point of a molecule in our DFT code, with a search for lower electronic states, 6 runs (2 to 5 atoms): 16 to 176 s each on 8 vCPUs (AMD EPYC, Intel Xeon).", "RPBE single point of a molecule in our DFT code, with a search for lower electronic states, 6 runs (2 to 5 atoms): 8 to 128 s each on 8 vCPUs (AMD EPYC, Intel Xeon).", "HSE06-D3(BJ) single point of a molecule in our DFT code, with a search for lower electronic states, 5 runs (2 to 5 atoms): 19 to 174 s each on 8 vCPUs (AMD EPYC, Intel Xeon).", "ωB97M-V single point of a molecule in our DFT code, with a search for lower electronic states, 5 runs (2 to 5 atoms): 66 to 295 s each on 8 vCPUs (AMD EPYC, Intel Xeon).", "HSE06-D3(BJ) single point of a molecule in our DFT code, with a search for lower electronic states (5 atoms): 12 s on one H200.", "ωB97M-V single point of a molecule in our DFT code, with a search for lower electronic states (5 atoms): 14 s on one H200."]}